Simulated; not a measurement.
{"formula": "BaMg30NiO32", "space_group": "P4/mmm", "property": "orbital make-up of the electronic states", "method": {"name": "r²SCAN+U (U = 2.4 eV on Ni), with Löwdin's projections of the states", "program": "our DFT code", "known_error": "In our tests on eleven compounds of Cr to Ni, VASP's U, which acts on other orbitals than our DFT code's, gave the d states 1 to 9 points more of the valence edge, in one made the lowest empty state another band's, and moved the d states' centre up by up to 0.4 eV and the anion's p down by up to 0.6 in the five where those were compared, while another choice of orbitals often changes a share by 10 to 60% of itself."}, "notes": ["Our DFT code projects the states on free atoms' orbitals, made orthogonal by Löwdin's method, and our own script averages over energy, so counts and shares are approximate.", "A shell's centre is the mean energy of the middle 80% of its filled states, over all its element's atoms, and its marks are the means around their 10% and 90% points. Its count includes its share of the bonds, so a formally empty shell has one too.", "What a shell has below the lowest energy that is counted, as in the 2s bands of N, O and F, is left out, so its count can be short.", "Energies are from the valence-band top, and states are counted down to −12 eV, or −17 for Ba 5p. A shell may have gaps between its marks, so its centre is a mean and needn't be a level. Weight in a distant band can pull a mark far out, and the centre too.", "The U lowers the filled states of the shell that it acts on and raises the empty ones, so these figures depend on its size.", "The shares of the highest filled and the lowest empty state are means over any states that are degenerate with them. Those within 0.3 eV can differ, since a flatter band nearby can outweigh that state.", "The rest of the states lies in shells that aren't named, such as most elements' outer s, or in no orbital, as between the atoms. Most metals' empty p shells aren't projected on, so their neighbours' counts and shares take in part of that weight.", "The empty d shell of Ba is projected on for the shares, and not for the counts.", "The d shell of Ba is wide enough to take in part of the neighbours' states, so its weight in the filled states can be too high.", "These states are calculated without spin–orbit coupling, which would split Ba 5p.", "The remaining notes are on the crystal's structure and ground state.", "In our tests on oxides of divalent Mn or Ni, the gap in r²SCAN with a U was mostly too narrow, by up to 1.8 eV.", "r²SCAN+U can choose the wrong magnetic order, or give one to a crystal that really has none."], "values": {"filled_shells": {"Ba 5p": {"electrons_per_atom": 5.6, "centre_eV": -10.1, "lower_mark_eV": -10.8, "upper_mark_eV": -3.1}, "Ni 3d": {"electrons_per_atom": 8.2, "centre_eV": -2.97, "lower_mark_eV": -5.5, "upper_mark_eV": -1.0}, "O 2p": {"electrons_per_atom": 5.5, "centre_eV": -3.12, "lower_mark_eV": -5.1, "upper_mark_eV": -1.8}}, "shares_within_0.3_eV_of_the_valence_band_top_percent": {"O 2p": 64, "Ni 3d": 26, "Ba 5d": 1, "the rest": 9}, "shares_within_0.3_eV_of_the_conduction_band_bottom_percent": {"Ni 3d": 87, "O 2p": 10, "the rest": 3}, "shares_of_the_highest_filled_state_percent": {"O 2p": 65, "Ni 3d": 25, "Ba 5d": 1, "the rest": 9}, "shares_of_the_lowest_empty_state_percent": {"Ni 3d": 87, "O 2p": 9, "the rest": 4}}, "structure": {"cell": {"a": 8.545, "c": 8.532}, "sites": [["Ba", "1a", 0, 0, 0], ["Mg", "1c", 0.5, 0.5, 0], ["Mg", "1d", 0.5, 0.5, 0.5], ["Mg", "2e", 0, 0.5, 0.5], ["Mg", "2f", 0, 0.5, 0], ["Mg", "4j", 0.2571, 0.2571, 0], ["Mg", "4k", 0.2499, 0.2499, 0.5], ["Mg", "8s", 0.2571, 0, 0.2573], ["Mg", "8t", 0.2507, 0.5, 0.251], ["Ni", "1b", 0, 0, 0.5], ["O", "2g", 0, 0, 0.2776], ["O", "2h", 0.5, 0.5, 0.2516], ["O", "4i", 0, 0.5, 0.2555], ["O", "4l", 0.2785, 0, 0], ["O", "4m", 0.2571, 0, 0.5], ["O", "4n", 0.2556, 0.5, 0], ["O", "4o", 0.2515, 0.5, 0.5], ["O", "8r", 0.2494, 0.2494, 0.2498]], "relaxed_in": "r²SCAN+U (U = 2.4 eV on Ni)", "starting_structure": "a calculated one from the Materials Project"}, "ground_state": {"method": "r²SCAN+U", "program": "our DFT code", "energy_above_hull_meV_per_atom": 83, "magnetic_order": "antiferromagnetic"}, "notes_on_the_results": {"notes": ["The highest energy at which Ba 5p holds most of the states is −10.55 eV, and the next band begins 4.55 eV above that.", "The remaining notes are on the crystal's structure and ground state.", "The spins lie 8.5 Å or more apart and hardly couple, so they would be paramagnetic at all but the lowest temperatures."]}, "run_times": {"this_property": ["Our DFT code, r²SCAN+U single point with density of states, 2 runs (128 atoms, 3×3×3 k-mesh, 7×7×7 k-mesh for the density of states, spin-polarised): 7.6 to 14 min each on 16 vCPUs.", "Of these, the runs added for the analysis of the shells (methods run: r²SCAN+U) used 2.0 vCPU-hours.", "Of these, the runs added for the analysis of the band edges (methods run: r²SCAN+U) used 3.7 vCPU-hours.", "A calculation may also rest on runs that weren't added for it."]}}